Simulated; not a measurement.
{"formula": "La8In2Ga", "space_group": "Immm", "property": "magnetic moments under pressure", "method": {"name": "r²SCAN, from cells of slightly less and more volume with the shape and atoms relaxed, at 0 K", "program": "dft", "known_error": "In our tests of r²SCAN on three strongly magnetic metals, the net moment's fall with pressure was within 12% of the measured one in two of them, but three times too small in YFe₂, and in 29 crystals whose d ln m/d ln V was 1 or more, another meta-GGA found no magnetic order in half, and typically differed by a factor of two in the rest."}, "caution": "Some of these results are doubtful; see the notes after them.", "values": {"log_moment_slope_with_log_volume": null, "hydrostatic_bulk_modulus_GPa": null}, "structure": {"cell": {"a": 5.53, "b": 7.444, "c": 17.477}, "sites": [["La", "4g", 0, 0.2519, 0], ["La", "4i", 0, 0, 0.2012], ["La", "8l", 0, 0.2343, 0.3623], ["In", "4j", 0.5, 0, 0.3147], ["Ga", "2b", 0, 0.5, 0.5]], "relaxed_in": "r²SCAN", "starting_structure": "a calculated one from the Alexandria database"}, "ground_state": {"method": "r²SCAN", "program": "dft", "energy_above_hull_meV_per_atom": 59, "magnetic_order": "antiferromagnetic", "kind_of_order_is_decided_in_this_method": false}, "notes_on_the_results": {"notes": ["The atoms move on by up to 0.14 Å once they are relaxed more tightly, even with no strain, so the numbers that follow may be far off, and don't count as results. With 2% less and more volume (steps of 0.02 in ln V), and the shape and atoms relaxed, in the same magnetic order, the pressure changes by +0.77 and −0.73 GPa, which is a bulk modulus of 37.6 GPa. Each 1% of volume changes a by 0.33%, b by 0.35% and c by 0.32%. The integral of the spin density's size, which is 0.18 μB per atom, changes by −11.62% when squeezed and by +8.23% when stretched, so d ln m/d ln V is 4.96.", "Its elastic constants didn't settle whether the structure is mechanically stable, and these results are for it with its symmetry kept.", "The remaining notes are on the crystal's structure and ground state.", "The magnetic order is undecided, since the lowest states are too close to rank with confidence. DFT often gives a metal weak moments that the real one lacks, so this one's may not be real."]}, "run_times": {"this_property": ["r²SCAN relaxation in a fixed cell, 9 runs (22 atoms, 144 k-points, spin-polarised): from 7.7 min (5 steps) to 21 min (7 steps) on 16 vCPUs (Intel Xeon), summing to 2.1 h."]}}